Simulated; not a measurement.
{"formula": "AgSnSbS4", "space_group": "Imma", "property": "Mössbauer parameters", "of": {"nucleus": "121Sb"}, "method": {"name": "r²SCAN", "program": "dft", "known_error": "In our tests its isomer shifts missed 16 measured ones by 0.5 mm/s on average, and its quadrupole couplings missed 83 measured ones of various elements, three of them Sb's, by 10% in the median."}, "notes": ["The parameters are for atoms at rest. Velocities are for the γ ray of 37.13 keV. The coupling is eQVzz, for the ground level's tabulated quadrupole moment Q of −543 mb (Stone, IAEA, INDC(NDS)-0833, 2021).", "The isomer shift is against InSb, from the density at the nucleus by a straight line that is fitted to the measured shifts of 16 sites. In our tests that line put InSb itself at +0.47 mm/s, and not at zero. How well it ranks similar crystals hasn't been tested.", "Spin–orbit coupling is left out, which can move the gradients at and beside Sn and Sb. In our tests it moved some heavy elements' by next to nothing, and Bi's in Bi₂Se₃ by over half.", "The remaining notes are on the crystal's structure and ground state.", "r²SCAN puts Cu's and Ag's filled d levels too high, so such a compound's gap is typically 0.6 to 1.1 eV too narrow, and can close."], "structure": {"cell": {"a": 7.741, "b": 7.839, "c": 11.047}, "sites": [["Ag", "4e", 0, 0.25, 0.6237], ["Sn", "4c", 0.25, 0.25, 0.25], ["Sb", "4a", 0, 0, 0], ["S", "8h", 0, 0.0237, 0.2504], ["S", "8i", 0.2458, 0.25, 0.0198]], "relaxed_in": "r²SCAN", "starting_structure": "a calculated one from the Alexandria database"}, "values": {"sites": {"Sb": {"isomer_shift_mm_per_s": -9.34, "quadrupole_coupling_mm_per_s": -0.98, "Vzz_1e21_V_per_m2": 2.23, "asymmetry": 0.8, "Vzz_axis": "at 87° to its shortest bond (to S)"}}}, "ground_state": {"method": "r²SCAN", "program": "dft", "energy_above_hull_meV_per_atom": 45, "magnetic_order": "none"}, "notes_on_the_results": {"notes": ["By Löwdin's projections, Sb's valence shell holds 1.97 s and 2.24 p electrons, of which the p orbital along the axis of Vzz holds 0.74 electrons, and the two across it 0.75 each on average. These counts move charge from anions to cations, so they compare only between sites with like neighbours, and to about 0.03 electron. In our tests an imbalance of under 0.2 electron followed the gradient poorly. In a few test crystals an s electron was worth about −19 mm/s of shift, and a p electron +1."]}, "run_times": {"this_property": ["r²SCAN single point with electric field gradients, 2 runs (14 atoms): 10 s (300 k-points) and 19 s (576 k-points) on 16 vCPUs (AMD EPYC).", "r²SCAN single point (14 atoms, 300 k-points): 16 s on 16 vCPUs (AMD EPYC).", "Together these used 12 vCPU-minutes."]}}